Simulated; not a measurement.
{"property": "adsorption energy", "adsorbate": "Hacac", "adsorbate_name": "acetylacetone (enol)", "adsorbate_formula": "C5H8O2", "surface": "bare Cu₂O(111)", "series": ["Adsorption of the β-diketones on bare Cu₂O(111), changing the end groups", "Adsorption of Hacac on bare oxides, changing the oxide"], "definition": "The energy of the slab with one adsorbate, less those of the relaxed clean slab and the free adsorbate, so that a negative one means binding. It has no zero-point, thermal or spin–orbit term.", "method": "Plane-wave PAW DFT, with a dipole correction and Gaussian smearing of 0.01 eV, extrapolated to none. r²SCAN+rVV10 relaxed the slabs at a cutoff of 570 eV with the Γ point. rev-vdW-DF2, RPBE-D3, HSE06-D3 and ωB97M-V are self-consistent single points on those structures, at 510 eV (570 for ωB97M-V). D3 is the dftd3 library's, with zero damping for RPBE and Becke–Johnson damping for HSE06. The free adsorbate is in a box, at Γ, relaxed from a conformer that the learned potential OrbMol chose. The DFT code's cutoffs are the middle of a smooth edge, and its single points have its search for lower electronic states. The slab's runs have no spin, and that with the adsorbate was tested for a magnetic state.", "slab": "The slab was cut from the bulk crystal, with 4 trilayers, of which the lowest 2 are held. Its back is bare and relaxed. Its cell has 32 O and 64 Cu, and one adsorbate on one side, which is 0.81 per nm².", "search": "The learned potential PET-MAD with D3 and another learned potential proposed poses from 240 starts and 48 further moves. DFT took a few steps in 10 trials, and went on to relax 5. The search was for the whole molecule, and didn't look for its reactions, whose products may lie much lower. Starts were put in contact, so a barrier may lie between the gas and a structure here.", "known_errors": "Against 25 measured energies of small molecules on bare MgO, TiO₂ and ZnO, r²SCAN+rVV10 passed our check. It missed them by 0.12 eV on average (20% of their mean), always binding too strongly, and changes between like cases by 0.08 eV (23%). The other methods' errors in the energies were 9% in rev-vdW-DF2, 17% in RPBE-D3, 24% in HSE06-D3 and 19% in ωB97M-V. In 76 adsorptions of molecules on silicon and, less often, its oxide and nitride, mostly weak ones, the mean differences from our values corrected to CCSD(T) were 8% (0.05 eV) for r²SCAN+rVV10, 10% for rev-vdW-DF2, 12% for ωB97M-V, 15% for RPBE-D3 and 17% for HSE06-D3. In 70 random cases, two searches that were at least as thorough as this one differed by over 0.05 eV in five (by up to 1.2 eV, or about 50%), and in a sixth only one of them found a minimum with the molecule whole. So a lower structure is missed in a few per cent or more. In 25 cases, 1.3 to 2 times the area moved the energy by 0.02 eV on average (1%), and 0.19 at most. In 27 cases on nine crystalline faces, a slab half as thick again moved it by 0.01 eV on average (1%) and 0.08 at most, but on rutile TiO₂(110) the thickness moved it by up to 0.3 eV (12%).", "notes": ["This is the stoichiometric face, whose singly bonded Cu have sunk sideways, 1.6 Å from their sites, and move easily. A face without them may be more stable, and wasn't tried.", "Relaxed again without the adsorbate, the slab ended 0.12 eV below its first form in r²SCAN+rVV10, and the energies count from that lower one. The search was then made again on the lowered slab, and its counts are of that second one."], "adsorption_energy_eV": {"r²SCAN+rVV10": -1.45, "rev-vdW-DF2": -1.25, "RPBE-D3": -1.33, "HSE06-D3": -1.57, "ωB97M-V": -1.69}, "agreement": "The 5 functionals agree on the sign. They span 0.44 eV, or 30% of r²SCAN+rVV10's value.", "log10_of_the_desorption_rate_per_s": {"about": "Only an estimate, which takes the binding energy for the barrier. Its prefactor of 1e16 per second is assumed, and could be off by two or three powers of ten. Each 0.1 eV of error in the energy is about another, and r²SCAN+rVV10 mostly binds too strongly, so the true rate is probably higher, and may lie outside the range. A reaction may come first.", "150 °C": {"r²SCAN+rVV10": -1, "range_over_the_functionals": [-4, 1]}, "300 °C": {"r²SCAN+rVV10": 3, "range_over_the_functionals": [1, 5]}}, "in_r²SCAN+rVV10": {"geometry": {"about": "A bond here is a distance within 0.4 Å of the sum of two covalent radii, or 0.3 Å with H.", "binding": "1 of its O is bonded to 1 Cu of the surface. It donates 1 hydrogen bond.", "bonds_to_the_surface": {"adsorbate O (which had bonds to 1 C) to surface Cu (which had bonds to 1 O)": {"ang": [1.85], "bond_index_ICOBI": [0.31]}}, "hydrogen_bonds_ang": [{"adsorbate O–H···O": 1.73}], "height_of_its_lowest_O_over_the_outermost_O_ang": 1.11, "its_most_changed_bonds_free_and_adsorbed_ang": {"O–H": [[1.036, 1.002]], "C–C": [[1.426, 1.413], [1.501, 1.49], [1.486, 1.491], [1.376, 1.38]], "C–O": [[1.254, 1.266], [1.312, 1.306]]}, "largest_move_in_the_slab_but_for_H_ang": {"Cu": 0.92}, "shortest_distance_to_its_periodic_images_ang": 7.0}, "parts_of_the_energy_eV": {"straining_the_slab": 0.4, "straining_the_adsorbate": 0.47, "joining_the_two_in_those_shapes": -2.32}, "rVV10's_term_within_the_whole_eV": -0.34, "bader_charges_e": {"net_on_the_adsorbate's_atoms": 0.03, "at_its_closest_bonds_before_and_after": {"adsorbate O (which had bonds to 1 C)": [-1.2, -1.22], "surface Cu (which had bonds to 1 O)": [0.33, 0.6]}}, "dipole_of_the_free_adsorbate_debye": 3.12, "shift_of_the_vacuum_level_on_adsorption_eV": -1.23, "other_relaxed_structures": [{"binding": "1 of its C is bonded to 1 Cu of the surface.", "closest_bonds": ["adsorbate C (which had bonds to 2 C and 1 H) to surface Cu (which had bonds to 1 O), 2.04 Å"], "energy_from_the_same_zero_eV": -1.34}, {"binding": "It is split into C5H7O2 (bonded to the surface's Cu) and H (bonded to the surface's O). Within the adsorbate 1 O–H bond opened.", "energy_from_the_same_zero_eV": -1.35}], "structure": {"about": "In Å, from the slab's nearest atom, with z along the outward normal.", "cell_ang": [[11.965, 0.0, 0.0], [-5.982, 10.362, 0.0], [0.0, 0.0, 30.0]], "adsorbate": ["C 4.30 1.69 2.45", "C 2.91 1.18 2.38", "O 2.34 1.10 1.25", "C 2.22 0.78 3.54", "C 0.94 0.27 3.60", "C 0.33 -0.09 4.92", "O 0.12 0.03 2.62", "H 4.34 2.69 1.99", "H 4.96 1.04 1.87", "H 4.68 1.75 3.47", "H 2.74 0.88 4.48", "H 0.06 -1.15 4.91", "H 1.00 0.11 5.75", "H -0.59 0.47 5.05", "H 0.42 0.19 1.67"], "nearest_atoms_of_the_slab": ["O 0.00 0.00 0.00", "Cu 2.90 1.45 -0.48", "Cu 4.89 3.72 -0.47", "O 6.27 -0.67 0.19", "O 3.44 4.56 0.17", "Cu 1.45 -0.86 -0.70", "Cu 0.04 1.70 -0.67", "Cu 6.44 0.98 -0.54", "Cu -1.32 -1.11 -0.53", "Cu 4.70 -1.24 -0.50", "Cu 1.86 4.07 -0.58", "O 6.41 2.78 -0.94", "O 3.35 1.58 -2.26", "O 3.01 -1.84 -0.92"]}}, "orbital_levels_from_the_vacuum_eV": {"about": "A thin slab's edges differ from a thick crystal's, and may be those of either face. An empty level within 1.2 eV of the vacuum is left out.", "r²SCAN+rVV10": {"free_adsorbate": {"highest_filled": -6.14, "lowest_empty": -2.11}, "clean_slab_on_the_mesh": {"highest_filled": -5.03, "lowest_empty": -4.17}, "with_the_adsorbate_on_the_mesh": {"highest_filled": -3.8, "lowest_empty": -2.89, "shares_of_those_on_the_adsorbate": [0.0, 0.01]}}, "HSE06": {"free_adsorbate": {"highest_filled": -6.67, "lowest_empty": -1.78}, "clean_slab_on_the_mesh": {"highest_filled": -5.62, "lowest_empty": -3.61}, "with_the_adsorbate_on_the_mesh": {"highest_filled": -4.41, "lowest_empty": -2.35, "shares_of_those_on_the_adsorbate": [0.0, 0.01]}}}, "runs_below": "They are those on the slab with its adsorbate, and any that ran out of memory. The references' had like inputs, and are left out with their warnings. The first steps were stopped after six on purpose, which the DFT code can call a failure.", "run_times": ["relaxations with a learned potential, and not DFT, 2 runs (111 atoms): 21 to 44 s each on one shared H100.", "search for poses with the learned potential PET-MAD-S 1.6.0 and D3, 2 runs (111 atoms): 1,218 to 1,388 s each on 16 vCPUs (AMD EPYC).", "r²SCAN+rVV10 first steps from several poses in the DFT code, 6 runs (111 atoms): 264 to 630 s each on 8 vCPUs (AMD EPYC).", "r²SCAN+rVV10 relaxation, 10 runs (111 atoms): 56 to 643 s each on 8 vCPUs (AMD EPYC).", "run in the DFT code that needed more memory, 3 runs: 181 to 214 s each on 8 vCPUs (AMD EPYC).", "r²SCAN+rVV10 single point, 3 runs (111 atoms): 115 to 486 s each on 16 vCPUs (AMD EPYC).", "r²SCAN+rVV10 single point, 4 runs (111 atoms): 294 to 869 s each on 8 vCPUs (AMD EPYC).", "rev-vdW-DF2 and RPBE single points (111 atoms): 64 s on 8 vCPUs (AMD EPYC).", "HSE06 single point (111 atoms): 21 s on one H200.", "ωB97M-V single point (111 atoms): 38 s on one H200."]}